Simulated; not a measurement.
{"formula": "CaNb2O4", "space_group": "Pbcm", "property": "electric field gradients and quadrupole couplings", "method": {"name": "r²SCAN", "program": "dft", "known_error": "In our tests on 74 crystals, 83 quadrupole couplings of various elements lay typically 10% from the measured ones, and within 25% four times in five, though small ones can be far off."}, "notes": ["The gradients are for atoms at rest. Vzz is the tensor's principal value of largest size. A coupling is the size of eQVzz/h, for the isotope's tabulated quadrupole moment Q (Stone, IAEA, INDC(NDS)-0833, 2021). A site's number counts its element's sites in the structure's order.", "The remaining notes are on the crystal's structure and ground state.", "The gap in r²SCAN is typically 20 to 30% too narrow, by our tests."], "caution": "Some of these results are doubtful; see the notes after them.", "structure": {"cell": {"a": 5.058, "b": 11.896, "c": 5.844}, "sites": [["Ca", "4d", 0.1914, 0.0038, 0.25], ["Nb", "4c", 0.3441, 0.25, 0], ["Nb", "4d", 0.1596, 0.7463, 0.25], ["O", "4d", 0.4859, 0.8565, 0.25], ["O", "4d", 0.494, 0.6401, 0.25], ["O", "8e", 0.0075, 0.1378, 0.5043]], "relaxed_in": "r²SCAN", "starting_structure": "a measured one from the Crystallography Open Database"}, "values": {"sites": {"Ca": {"Vzz_1e21_V_per_m2": -4.46, "asymmetry": 0.58, "isotope": "43Ca", "quadrupole_coupling_size_MHz": 4.4, "highest_NQR_line_MHz": 0.911}, "Nb1": {"Vzz_1e21_V_per_m2": 3.23, "asymmetry": 0.85, "Vzz_axis": "along b", "isotope": "93Nb", "quadrupole_coupling_size_MHz": 25.0, "highest_NQR_line_MHz": 3.91}, "Nb2": {"Vzz_1e21_V_per_m2": -3.42, "asymmetry": 0.98, "isotope": "93Nb", "quadrupole_coupling_size_MHz": 26.4, "highest_NQR_line_MHz": 4.04}, "O1": {"Vzz_1e21_V_per_m2": -2.04, "asymmetry": 0.41, "isotope": "17O", "quadrupole_coupling_size_MHz": 1.26, "highest_NQR_line_MHz": 0.367}, "O2": {"Vzz_1e21_V_per_m2": -2.12, "asymmetry": 0.14, "isotope": "17O", "quadrupole_coupling_size_MHz": 1.31, "highest_NQR_line_MHz": 0.392}, "O3": {"Vzz_1e21_V_per_m2": 1.04, "asymmetry": 0.69, "isotope": "17O", "quadrupole_coupling_size_MHz": 0.646, "highest_NQR_line_MHz": 0.18}}}, "ground_state": {"method": "r²SCAN", "program": "dft", "energy_above_hull_meV_per_atom": 0, "magnetic_order": "none"}, "notes_on_the_results": {"notes": ["By Löwdin's projections, Nb1's d orbitals hold 3.70 electrons, and dxy + dx²−y² − (dxz + dyz)/2 − dz² is +0.19, with z along the axis of Vzz; Nb2's d orbitals hold 3.71 electrons, and dxy + dx²−y² − (dxz + dyz)/2 − dz² is −0.09, with z along the axis of Vzz. These counts move charge from anions to cations, so they compare only between sites with like neighbours, and to about 0.03 electron. A positive imbalance makes Vzz more positive, but uneven p orbitals, which aren't counted, often outweigh it.", "Where the asymmetry is near 1, Vzz's sign and axis say little."]}, "run_times": {"this_property": ["r²SCAN single point with electric field gradients (28 atoms, 120 k-points): 15 s on 16 vCPUs (AMD EPYC).", "r²SCAN single point (28 atoms, 120 k-points): 30 s on 16 vCPUs (AMD EPYC).", "Together these used 12 vCPU-minutes."]}}